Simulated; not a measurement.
{"formula": "MgNi2O3(O2)", "space_group": "Cmcm", "property": "lattice thermal conductivity", "of": {"temperature_K": 300}, "method": {"name": "harmonic phonons by finite displacements in r²SCAN+U", "program": "Our DFT code for the forces and phonopy 4.13 for the interpolation, with our own scripts for the force constants and sums", "known_error": "In our tests of r²SCAN, 11 of 136 crystals with a measured structure had an imaginary mode, and in 7 crystals whose lowest mode was at 20i to 73i cm⁻¹, VASP's lay within 9 cm⁻¹ of it."}, "notes": ["The electrons are smeared by 0.15 eV, which weakens any anomaly that comes from the Fermi surface.", "r²SCAN can invent an imaginary mode in a magnetic metal: in our test it gave a stable ferromagnet (hcp Co) a large one, in two programs.", "The k-points can move a metal's low modes far: in our tests a denser mesh raised one by half in one metal, and made a large imaginary one real in another.", "The spectrum is that of this magnetic state, and weak moments that the real metal lacks could hide an instability.", "Wavevectors q are in the reciprocal axes of the conventional cell.", "The remaining notes are on the crystal's structure and ground state.", "The crystal's O₂ or O₃ groups have unpaired electrons, which r²SCAN+U spreads into a band. The superoxides of K, Rb and Cs are really insulators (Kováčik et al., 2012, arXiv:1206.1423), and this crystal may well be one too.", "r²SCAN+U can choose the wrong magnetic order, or give one to a crystal that really has none."], "caution": "Some of these results are doubtful; see the notes after them.", "values": {"conductivity_W_per_m_K": null}, "structure": {"cell": {"a": 3.842, "b": 10.576, "c": 10.377}, "sites": [["Mg", "4c", 0, 0.1022, 0.25], ["Ni", "8f", 0, 0.2604, 0.597], ["O", "4c", 0, 0.6402, 0.25], ["O", "8f", 0, 0.0914, 0.6857], ["O", "8f", 0, 0.208, 0.0804]], "relaxed_in": "r²SCAN+U (U = 2.4 eV on Ni)", "starting_structure": "a calculated one from the Alexandria database"}, "ground_state": {"method": "r²SCAN+U", "program": "our DFT code", "energy_above_hull_meV_per_atom": 188, "magnetic_order": "antiferromagnetic", "kind_of_order_is_decided_in_this_method": false}, "notes_on_the_results": {"notes": ["No conductivity was calculated, since the Boltzmann equation needs every phonon to be real.", "The imaginary modes weren't calculated again with more k-points, although too few can make one where the bands are steep.", "There are imaginary modes at 2 of the 6 wavevectors that were calculated. The lowest calculated mode is 313i cm⁻¹ at q = (1/2, 1/2, 1/2). It has 70% of its kinetic energy on O and 29% on Ni. O moves furthest. So the crystal, as calculated, would distort at 0 K.", "The remaining notes are on the crystal's structure and ground state.", "Another structure of this formula, one from the Materials Project in space group P2_1/m, lies 9 meV per atom below the crystal.", "The magnetic order is undecided, since the lowest states are too close to rank with confidence."]}, "run_times": {"this_property": ["Our DFT code, r²SCAN+U single point, 66 runs (spin-polarised): from 33 s (32 atoms, 96 k-points) to 4.4 min (64 atoms, 48 k-points) on 16 vCPUs (AMD EPYC), summing to 2.0 h.", "phonopy, phonon spectrum and thermal properties from given force constants (16 atoms): 3 s on 4 vCPUs (AMD EPYC).", "phonopy, phonon density of states from given force constants (16 atoms): 3 s on 4 vCPUs (AMD EPYC).", "Together these used 33 vCPU-hours."]}}